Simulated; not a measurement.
{"formula": "GdB3O6", "space_group": "C2/c", "property": "effective masses", "method": {"name": "r²SCAN without spin–orbit coupling or phonons, as the bare bands' conductivity masses, averaged over each edge's carriers at 300 K", "program": "The DFT code and BoltzTraP2 26.3.1", "known_error": "We have no test on magnets or on bands as narrow as its electrons', whose masses depend strongly on the functional, and whose real carriers often hop as small polarons."}, "notes": ["A carrier's mass is the harmonic mean over directions.", "The distance to the next band is the least at one k-point, among the states within 0.1 eV of the edge.", "A density-of-states mass is that of one band with both spins which would hold as many carriers.", "Spin–orbit coupling on its heavy atoms can change the masses markedly.", "The moments are held in their order, which a real crystal may have lost at 300 K. Another order, even of nearly the same energy, can halve or double a heavy mass.", "Values are capped at 50 mₑ. A heavier mass is only rough, and the interpolation's noise can make it far too light.", "Coordinates of k are in the reciprocal axes of the conventional cell.", "The remaining notes are on the crystal's structure and ground state.", "The gap in r²SCAN is typically 20 to 30% too narrow, by our tests.", "r²SCAN can choose the wrong magnetic order, or give one to a crystal that really has none."], "caution": "Some of these results are doubtful; see the notes after them.", "values": {"electron_mass_mₑ": "over 50", "electron_masses_by_direction_mₑ": {"at 4° from the normal to the bc plane": "over 50", "along b": "over 50", "at 4° from c": "over 50"}, "electron_density_of_states_mass_mₑ": "over 50", "conduction_bottom_at": "near k = (0.14, 0, 0.13)", "distance_to_the_next_conduction_band_of_its_spin_eV": 0.0, "distance_to_the_conduction_bottom_of_the_other_spin_eV": 1.57, "hole_mass_mₑ": 2.2, "hole_masses_by_direction_mₑ": {"at 2° from the normal to the bc plane": 1.2, "at 2° from c": 2.4, "along b": 7.1}, "hole_density_of_states_mass_mₑ": 2.0, "effective_density_of_valence_states_at_300_K_per_cm3": 7.3e+19, "valence_top_at": "zone-boundary point k = (0, 1, 0)", "distance_to_the_next_valence_band_of_its_spin_eV": 0.13, "distance_to_the_valence_top_of_the_other_spin_eV": 0.1}, "structure": {"cell": {"a": 9.686, "b": 8.031, "c": 6.251, "beta": 126.31}, "sites": [["Gd", "4e", 0, 0.2021, 0.25], ["B", "4e", 0, 0.7794, 0.25], ["B", "8f", 0.2255, 0.4354, 0.0879], ["O", "8f", 0.1014, 0.3136, -0.0048], ["O", "8f", 0.1048, 0.1106, 0.7079], ["O", "8f", 0.2009, 0.408, 0.5046]], "relaxed_in": "r²SCAN", "starting_structure": "a measured one from the Crystallography Open Database"}, "ground_state": {"method": "r²SCAN", "program": "dft", "energy_above_hull_meV_per_atom": 2, "magnetic_order": "ferromagnetic", "kind_of_order_is_decided_in_this_method": false}, "notes_on_the_results": {"notes": ["Electrons, whose edge lies at a point near k = (0.14, 0, 0.13): 380 mₑ at 4° from the normal to the bc plane, 440 along b and 490 at 4° from c, with a harmonic mean of 430. Their density-of-states mass, that of one band with both spins which would hold as many carriers as all their valleys do, is 57 mₑ. At the edge's own wavevector, the next band of its spin lies 0.02 eV higher. Among the states within 0.1 eV of the edge, that vertical distance falls to zero. The other spin's edge lies about 1.57 eV higher.", "HSE06 puts the conduction bottom at zone-boundary point k = (0.5, 0.5, 0), so the electrons' masses may differ from these.", "The conduction bottom is probably gadolinium's empty 4f level, as it chiefly was in 161 of the 162 similar crystals with such heavy electrons whose edges we analysed. The electrons' masses then depend strongly on where that level falls, and in one repeat a second code's was nearly three times as heavy.", "A check of the slopes at some points suggests that the interpolation makes the electrons about 9% too heavy.", "The remaining notes are on the crystal's structure and ground state.", "The magnetic order is undecided, since the lowest states are too close to rank with confidence.", "The gap depends on the order: in r²SCAN and on the same k-points, another state, with opposed spins and no net moment, has a gap that is 0.08 eV wider."]}, "run_times": {"this_property": ["r²SCAN single point with band energies, 6 runs (20 atoms, 6×6×6 k-mesh, spin-polarised): from 14 s (bands at 2 k-points) to 40 s (bands at 144 k-points) on 16 vCPUs (AMD EPYC), summing to 3.1 min.", "BoltzTraP2, band interpolation and Boltzmann transport (20 atoms, 18 bands, 488 irreducible k-points): 15 s on 4 vCPUs (AMD EPYC).", "Together these used 50 vCPU-minutes."]}}